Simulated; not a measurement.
{"formula": "TlCeCu2F8", "space_group": "I422", "property": "magnetic ground state among collinear orders", "method": {"name": "r²SCAN+U (U = 1 eV on Ce)", "program": "dft", "known_error": "On oxides and halides of Ce and uranium we have tested it on only two measured magnets, which are too few to give its error."}, "notes": ["The moments are spins alone, and a site's is that within a sphere whose radius is about 0.4 of its atom's shortest bond.", "The values with spin–orbit coupling rest on a further run, with no atom moved and the spins started along c. All the others leave it out. A small change in Ce's spin doesn't show that the coupling matters little."], "caution": "Some of these results are doubtful; see the notes after them.", "values": {"magnetic_order": "ferrimagnetic", "kind_of_order_is_decided_in_this_method": false, "net_moment_μB_per_formula_unit": 1.0, "magnetisation_T": 0.064, "site_moments_μB": {"Ce": -0.8, "Cu": 0.71, "F": 0.05}, "with_spin_orbit": {"sizes_of_spin_moments_μB": {"Ce": 0.78, "Cu": 0.71}, "net_spin_moment_μB_per_formula_unit": 1.01}, "without_it_on_the_same_k_points": {"sizes_of_spin_moments_μB": {"Ce": 0.8, "Cu": 0.71}, "net_spin_moment_μB_per_formula_unit": 1.0}, "list_of_orders": [{"order": "the ground state's order (spins opposed in none of the Cu–Cu pairs at 4.15 Å, none at 4.17 Å and all of the Ce–Cu pairs at 3.96 Å)", "energy_meV_per_magnetic_atom": -19.9}, {"order": "spins opposed in all of the Cu–Cu pairs at 4.15 Å, half at 4.17 Å and 3/4 of the Ce–Cu pairs at 3.96 Å", "energy_meV_per_magnetic_atom": -18.6}, {"order": "spins opposed in all of the Cu–Cu pairs at 4.15 Å, half at 4.17 Å and half of the Ce–Cu pairs at 3.96 Å", "energy_meV_per_magnetic_atom": -18.5}, {"order": "parallel spins", "energy_meV_per_magnetic_atom": 0}]}, "structure": {"cell": {"a": 5.909, "c": 10.501}, "sites": [["Tl", "2a", 0, 0, 0], ["Ce", "2b", 0, 0, 0.5], ["Cu", "4d", 0, 0.5, 0.25], ["F", "16k", 0.1325, 0.3081, 0.6257]], "relaxed_in": "r²SCAN+U (U = 1 eV on Ce)", "starting_structure": "a calculated one, made by putting other elements into a structure from the Materials Project or the Crystallography Open Database and relaxing it with the learned potential PET-OMat"}, "ground_state": {"method": "r²SCAN+U", "program": "dft", "energy_above_hull_meV_per_atom": 39}, "notes_on_the_results": {"notes": ["By their coarse meshes of k-points, the list's energies can be several meV off.", "The magnetic order is undecided, since the lowest states are too close to rank with confidence. One of them has opposed spins and no net moment, and the values are for another. Spins are opposed in all of the Ce–Cu pairs at 3.95 Å and in none of the Cu–Cu pairs at 4.18 Å.", "This is the lowest state found from 21 collinear starts. The list's distances and energies, per Ce or Cu atom, are from rougher runs with fewer k-points, on the structure relaxed from parallel spins. With the two compared states relaxed and with the full k-points, this state lies 22 meV per Ce or Cu atom below parallel spins. The gap depends on the order: in r²SCAN+U and on the same k-points, another state, with opposed spins and no net moment, has a gap that is 0.08 eV wider. The list leaves out further states, from −17.0 up.", "An order of the f orbitals shifts atoms by up to 0.03 Å, which is averaged out in the structure that is given.", "The electrons with a U may settle in several states, and this is the lowest that a search found in this cell. The orbitals with a U have less symmetry than the starting structure, and the atoms were free to follow. The moment on Ce is the spin alone, without the orbital moment, which opposes the spin and is usually larger. A run that starts from free atoms' orbitals, with high parallel spins, ends instead in a metal. That lies 11 meV per atom above the lowest state that a search of the orbitals finds, with both on a starting guess that a learned potential had relaxed and DFT hadn't.", "The crystal has moments on Cu, which has no U, and in our tests on such compounds so narrow a gap in r²SCAN+U was typically a seventh of HSE06's."]}}